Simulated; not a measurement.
{"material": "amorphous Fe₈₄B₁₆", "nominal_atomic_percent": {"B": 16.0, "Fe": 84.0}, "how_its_cells_were_made": "The learned potential PET-OMat-S 1.0 cooled 4 melts of about 100 atoms (starting temperature 2500 to 2800 K) at 68 to 76 K/ps, with its pressure corrected to DFT's, to 45% of their starting temperature, and then to 300 K in a few ps. VASP, in r²SCAN at one k-point, with collinear spin from a ferromagnetic start, then relaxed each glass's atoms and volume at 0 K. So fast a quench leaves more disorder than a real glass has, and the composition may really crystallise or unmix.", "cell": "Number 4 of 4. One cell's values scatter about the glass's.", "atoms_in_the_cell": {"B": 16, "Fe": 84}, "structure": {"method": "A learned potential's quench, relaxed in r²SCAN by VASP.", "cubic_cell_side_angstrom": 10.296, "positions_angstrom": {"B": [[8.67, 3.34, 8.57], [5.14, 0.75, 9.83], [9.2, 6.34, 3.07], [2.27, 8.73, 9.49], [1.51, 0.3, 3.47], [2.77, 7.84, 2.57], [4.73, 1.54, 2.68], [9.54, 7.06, 8.49], [5.35, 2.84, 7.5], [1.37, 3.73, 4.35], [2.48, 4.62, 8.49], [5.86, 10.02, 5.95], [10.06, 8.96, 0.87], [6.61, 1.44, 0.27], [0.28, 8.25, 5.69], [2.89, 0.8, 7.13]], "Fe": [[7.7, 10.13, 7.14], [8.25, 0.57, 4.39], [0.52, 7.31, 2.15], [9.04, 1.18, 8.86], [9.54, 5.01, 1.41], [3.6, 1.07, 1.05], [3.48, 10.0, 3.12], [4.94, 5.53, 2.23], [3.18, 2.73, 7.73], [10.2, 2.78, 0.01], [3.23, 4.43, 3.98], [5.74, 3.32, 1.18], [4.52, 4.82, 7.71], [8.1, 3.05, 4.57], [3.26, 9.04, 7.55], [0.56, 6.26, 4.79], [4.03, 4.99, 10.2], [4.35, 6.8, 6.47], [8.52, 0.34, 0.89], [2.27, 5.68, 2.15], [8.71, 7.77, 6.69], [3.51, 3.4, 1.72], [4.1, 1.03, 5.5], [2.8, 6.77, 8.55], [7.44, 4.32, 2.7], [5.78, 0.11, 3.93], [1.92, 10.14, 5.56], [4.98, 8.04, 2.94], [6.68, 8.18, 5.04], [6.91, 2.0, 8.51], [5.43, 3.16, 3.69], [6.98, 5.53, 0.65], [6.61, 6.32, 6.85], [8.76, 5.22, 7.25], [7.56, 7.05, 8.99], [0.66, 7.45, 10.01], [0.21, 1.81, 4.24], [4.37, 9.1, 9.88], [0.74, 5.99, 7.7], [6.7, 4.52, 8.79], [9.01, 8.97, 9.23], [3.34, 6.77, 4.22], [3.26, 7.25, 0.66], [9.84, 4.42, 3.6], [9.86, 10.14, 6.0], [4.98, 0.62, 7.74], [2.22, 2.83, 9.94], [5.63, 10.22, 1.46], [9.19, 5.18, 9.51], [6.08, 7.77, 0.82], [10.24, 4.03, 5.83], [2.1, 7.51, 6.15], [7.93, 3.12, 0.34], [7.39, 9.16, 2.67], [5.64, 5.55, 4.63], [0.58, 3.58, 8.08], [4.68, 2.71, 9.5], [8.96, 2.13, 6.66], [0.64, 0.03, 9.94], [8.57, 7.55, 1.19], [6.49, 1.7, 5.92], [7.09, 6.74, 2.94], [2.89, 0.54, 9.21], [7.0, 1.66, 2.47], [4.21, 8.86, 5.23], [8.18, 5.74, 4.92], [5.19, 6.82, 9.0], [1.27, 1.31, 1.66], [2.39, 4.93, 6.28], [0.74, 8.66, 7.81], [6.79, 3.96, 6.4], [9.09, 8.1, 4.17], [2.78, 2.01, 3.68], [9.26, 2.39, 2.31], [5.87, 8.57, 7.46], [1.38, 5.08, 10.27], [6.82, 9.77, 9.49], [1.2, 3.55, 2.22], [1.4, 8.55, 3.94], [4.4, 3.41, 5.75], [1.96, 9.23, 1.29], [0.94, 1.09, 7.78], [1.82, 2.39, 5.93], [9.97, 9.9, 2.73]]}}, "density": {"method": "The volume that VASP's r²SCAN gave after the learned potential's quench.", "known_error": "Against 31 measured amorphous metals it was 3% high on average, and its root-mean-square error in a change was 9%.", "g_per_cm3": 7.4}}